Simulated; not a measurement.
{"formula": "Na2NiF5", "space_group": "C2/c", "property": "phonon spectrum", "method": {"name": "harmonic phonons by finite displacements in r²SCAN+U", "program": "The DFT code for the forces and phonopy 4.13 for the interpolation, with our own scripts for the force constants and sums", "known_error": "In our tests of r²SCAN on magnetic insulators, mostly with a U, the highest optical frequency at Γ, without any longitudinal shift, was typically 1% from the measured one and at worst 35% (17 crystals), and the entropy, which lacks the spins' part, up to 22% too low (4)."}, "notes": ["The force constants are from frozen waves at 6 distinct wavevectors, on a superlattice that is at least 10 Å across.", "The LO–TO splitting is from Born charges and ε∞ found by perturbation theory with PBEsol+U, on the crystal as relaxed in PBEsol+U, with a U of 6.2 eV on Ni, so the longitudinal modes and the highest frequency are less sure than the rest.", "The optical frequencies at Γ are without the shift of the longitudinal modes.", "The sums over the modes are given whether or not the crystal survives to each temperature, and leave out anharmonicity, thermal expansion and the spins' part.", "An instability between the calculated wavevectors could be missed, as could a weak one to a uniform strain.", "The Debye temperature is that of a Debye spectrum with the same mean frequency, and can lie far from the usual one, which rests on the sound waves.", "The dispersion's lines are in the reciprocal axes of the conventional cell, and run from Γ up to the wave that doubles the primitive cell. A point with * is interpolated, which is least sure for the lowest branches, and can make a real mode imaginary. At ζ = 0 the longitudinal modes have their shift for that direction.", "Wavevectors q are in the reciprocal axes of the conventional cell.", "The remaining notes are on the crystal's structure and ground state.", "In our tests on five chlorides and bromides, the gap in r²SCAN with a U was up to 1.5 eV too narrow. We have tested no fluoride, whose gap may be several eV too narrow.", "r²SCAN+U can choose the wrong magnetic order, or give one to a crystal that really has none."], "values": {"has_imaginary_modes": false, "highest_frequency_cm-1": 654, "optical_frequencies_at_gamma_cm-1": [48, 73, 98, 105, 116, 145, 147, 153, 158, 175, 180, 193, 198, 218, 219, 219, 222, 235, 237, 239, 245, 255, 259, 262, 284, 290, 302, 306, 317, 321, 331, 339, 352, 357, 376, 383, 391, 417, 419, 542, 547, 595, 601, 601, 618], "highest_longitudinal_frequency_at_gamma_cm-1": 654, "frequencies_at_zone_boundary_cm-1": {"q = (1, 0, 0)": [31, 49, 54, 74, 90, 102, 104, 113, 146, 158, 160, 162, 182, 186, 200, 205, 206, 207, 215, 219, 221, 238, 238, 246, 253, 257, 257, 278, 280, 306, 309, 316, 320, 333, 343, 351, 367, 379, 384, 392, 421, 436, 549, 549, 591, 603, 607, 650], "q = (1/2, 1/2, 0)": [32, 69, 79, 82, 99, 105, 112, 117, 122, 130, 134, 156, 179, 183, 186, 192, 199, 201, 215, 216, 222, 239, 251, 253, 254, 255, 284, 286, 290, 305, 317, 319, 324, 337, 341, 351, 355, 378, 380, 385, 421, 440, 548, 549, 602, 606, 611, 642], "q = (0, 0, 1/2)": [42, 42, 67, 67, 90, 90, 113, 113, 121, 121, 160, 160, 192, 192, 196, 196, 208, 208, 225, 225, 228, 228, 251, 251, 260, 260, 272, 272, 298, 298, 315, 315, 334, 334, 353, 353, 362, 362, 414, 414, 418, 418, 546, 546, 600, 600, 619, 619], "q = (1/2, 1/2, 1/2)": [55, 62, 77, 83, 99, 105, 113, 114, 124, 131, 154, 160, 175, 177, 191, 192, 199, 200, 207, 212, 232, 237, 242, 247, 262, 264, 269, 271, 303, 308, 320, 324, 336, 339, 342, 347, 353, 361, 384, 390, 423, 437, 549, 550, 606, 610, 621, 625], "q = (1, 0, 1/2)": [58, 58, 76, 76, 97, 97, 114, 114, 142, 142, 162, 162, 180, 180, 196, 196, 201, 201, 215, 215, 232, 232, 240, 240, 260, 260, 270, 270, 297, 297, 315, 315, 332, 332, 354, 354, 360, 360, 401, 401, 424, 424, 550, 550, 599, 599, 631, 631]}, "dispersion_cm-1": {"(ζ, 0, 0)": {"ζ = 0": [0, 0, 0, 48, 73, 100, 105, 116, 145, 147, 158, 160, 175, 180, 198, 202, 219, 219, 222, 228, 237, 239, 245, 254, 258, 259, 262, 284, 290, 302, 306, 317, 321, 331, 339, 355, 357, 376, 384, 391, 417, 419, 542, 547, 595, 601, 618, 654], "ζ = 1/2*": [26, 34, 50, 79, 82, 94, 99, 108, 146, 148, 153, 165, 176, 194, 199, 201, 208, 214, 219, 225, 231, 238, 244, 252, 254, 259, 259, 277, 285, 305, 306, 318, 319, 336, 337, 355, 362, 376, 384, 393, 420, 427, 545, 548, 593, 604, 610, 652], "ζ = 1": [31, 49, 54, 74, 90, 102, 104, 113, 146, 158, 160, 162, 182, 186, 200, 205, 206, 207, 215, 219, 221, 238, 238, 246, 253, 257, 257, 278, 280, 306, 309, 316, 320, 333, 343, 351, 367, 379, 384, 392, 421, 436, 549, 549, 591, 603, 607, 650]}, "(0, ζ, 0)": {"ζ = 0": [0, 0, 0, 48, 73, 98, 112, 116, 146, 147, 153, 158, 175, 180, 193, 198, 218, 219, 222, 230, 235, 237, 239, 248, 255, 262, 284, 285, 296, 302, 307, 317, 321, 331, 339, 352, 359, 383, 389, 391, 417, 419, 542, 547, 595, 601, 617, 648], "ζ = 1/2*": [19, 70, 79, 89, 95, 113, 115, 117, 118, 129, 136, 157, 164, 186, 186, 195, 196, 205, 206, 219, 224, 240, 252, 253, 254, 261, 284, 286, 291, 305, 316, 316, 329, 335, 339, 352, 355, 376, 380, 384, 427, 432, 548, 549, 605, 606, 615, 636], "ζ = 1": [31, 49, 54, 74, 90, 102, 104, 113, 146, 158, 160, 162, 182, 186, 200, 205, 206, 207, 215, 219, 221, 238, 238, 246, 253, 257, 257, 278, 280, 306, 309, 316, 320, 333, 343, 351, 367, 379, 384, 392, 421, 436, 549, 549, 591, 603, 607, 650]}, "(0, 0, ζ)": {"ζ = 0": [0, 0, 0, 48, 73, 99, 105, 116, 145, 147, 158, 172, 175, 180, 198, 199, 218, 219, 219, 222, 236, 237, 239, 245, 255, 259, 262, 284, 290, 306, 313, 317, 331, 339, 347, 357, 359, 376, 391, 417, 419, 427, 542, 547, 596, 601, 618, 619], "ζ = 1/4*": [24, 28, 60, 62, 73, 92, 100, 111, 140, 141, 158, 166, 179, 192, 195, 202, 210, 215, 222, 222, 229, 234, 241, 256, 257, 261, 264, 278, 290, 308, 310, 317, 331, 337, 349, 356, 360, 368, 401, 417, 419, 424, 543, 547, 598, 601, 618, 620], "ζ = 1/2": [42, 42, 67, 67, 90, 90, 113, 113, 121, 121, 160, 160, 192, 192, 196, 196, 208, 208, 225, 225, 228, 228, 251, 251, 260, 260, 272, 272, 298, 298, 315, 315, 334, 334, 353, 353, 362, 362, 414, 414, 418, 418, 546, 546, 600, 600, 619, 619]}}, "density_of_states": {"bin_width_cm-1": 40, "percent_of_modes": [1, 6, 9, 8, 10, 11, 12, 9, 11, 6, 5, 0, 0, 4, 1, 7, 1]}, "mean_frequency_cm-1": 278, "mean_frequency_by_element_cm-1": {"Na": 201, "Ni": 324, "F": 300}, "debye_temperature_of_the_mean_frequency_K": 534, "widest_gap_cm-1": 96, "branch_groups": [{"branches": 42, "range_cm-1": [0, 446], "kinetic_energy_percent": {"F": 61, "Na": 28, "Ni": 10}}, {"branches": 2, "range_cm-1": [542, 550], "kinetic_energy_percent": {"F": 98}}, {"branches": 4, "range_cm-1": [591, 654], "kinetic_energy_percent": {"F": 58, "Ni": 42}}], "zero_point_energy_meV_per_atom": 51.8, "vibrational_free_energy_meV_per_atom": {"50 K": 51, "100 K": 49, "200 K": 37, "298 K": 16, "600 K": -87, "1000 K": -281}, "vibrational_entropy_J_per_K_mol_atoms": {"50 K": 2.1, "100 K": 6.7, "200 K": 16.5, "298 K": 24.3, "600 K": 40.1, "1000 K": 52.5}, "isochoric_heat_capacity_J_per_K_mol_atoms": {"50 K": 3.9, "100 K": 10.1, "200 K": 17.8, "298 K": 21.0, "600 K": 23.8, "1000 K": 24.5}, "isochoric_specific_heat_at_298_K_J_per_g_K": 0.841, "mean_on_site_force_constant_N_per_m": {"Na": 62, "Ni": 509, "F": 128}, "rms_displacement_along_one_axis_at_298_K_Å": {"Na": 0.138, "Ni": 0.097, "F": 0.146}, "rms_displacement_along_one_axis_at_0_K_Å": {"Na": 0.067, "Ni": 0.041, "F": 0.068}, "rms_displacement_by_axis_at_298_K_Å": {"Na": {"a": 0.128, "b": 0.139, "c": 0.139}, "Ni": {"a": 0.099, "b": 0.094, "c": 0.095}, "F": {"a": 0.147, "b": 0.141, "c": 0.146}}}, "structure": {"cell": {"a": 11.472, "b": 5.203, "c": 7.484, "beta": 115.88}, "sites": [["Na", "8f", 0.1391, 0.4914, 0.2717], ["Ni", "4a", 0, 0, 0], ["F", "4e", 0, 0.157, 0.25], ["F", "8f", 0.0724, 0.2961, 0.9692], ["F", "8f", 0.1592, 0.1367, 0.6376]], "relaxed_in": "r²SCAN+U (U = 2.4 eV on Ni)", "starting_structure": "a calculated one from the Alexandria database"}, "ground_state": {"method": "r²SCAN+U", "program": "dft", "energy_above_hull_meV_per_atom": 9, "magnetic_order": "antiferromagnetic"}, "notes_on_the_results": {"notes": ["The zone's boundary is listed only where a wave doubles the cell. The softest mode there has 48% of its kinetic energy on F, 30% on Ni and 22% on Na, and moves the atoms mostly along c.", "The forces are those of its calculated antiferromagnetic order at 0 K.", "The remaining notes are on the crystal's structure and ground state.", "The crystal lies 9 meV per atom above another structure of this formula, one built by analogy with a form of Na₂MnF₅, in space group P2_1/c."]}, "run_times": {"this_property": ["r²SCAN+U single point, 119 runs (spin-polarised): from 22 s (16 atoms, 144 k-points) to 6.5 min (32 atoms, 72 k-points) on 16 vCPUs, summing to 2.4 h.", "PBEsol+U single point, 4 runs (16 atoms, spin-polarised): from 12 s (30 k-points, light settings) to 23 s (60 k-points) on 4 vCPUs (Intel Xeon), summing to 69 s.", "PBEsol+U single point (16 atoms, 200 k-points, spin-polarised): 11 s on 16 vCPUs (AMD EPYC).", "PBEsol+U search for the lowest filling of the orbitals, 2 runs (16 atoms, 15 k-points, spin-polarised, light settings): 10 to 17 s each on 4 vCPUs (Intel Xeon).", "PBEsol+U relaxation (16 atoms, 60 k-points, spin-polarised, 6 steps): 10 s on 16 vCPUs (Intel Xeon).", "PBEsol+U single point with band energies, 2 runs (16 atoms, 200 k-points, spin-polarised): 18 s (bands at 35 k-points) and 29 s (bands at 152 k-points) on 16 vCPUs (Intel Xeon).", "PBEsol+U DFPT permittivity and Born charges with their ground state (16 atoms, 72 k-points, further k-points of its own for the field's response, spin-polarised): 34 s on 16 vCPUs (AMD EPYC).", "phonopy, phonon spectrum and thermal properties from given force constants (16 atoms): 7 s on 4 vCPUs (AMD EPYC).", "phonopy, phonon density of states from given force constants (16 atoms): 4 s on 4 vCPUs (AMD EPYC).", "phonopy, phonon dispersion from given force constants (16 atoms): 2 s on 4 vCPUs (AMD EPYC).", "Together these used 39 vCPU-hours."]}}